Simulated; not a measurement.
{"formula": "VOF2", "space_group": "P1", "property": "magnetic ordering temperature, exchange couplings and magnons", "method": {"name": "r²SCAN+U (U = 1 eV on V) fit to collinear orders' energies, with a classical Monte Carlo", "program": "The DFT code and UppASD 6.0.2", "known_error": "On oxides and fluorides with a U it was mostly too low, and came within a quarter of the measured ordering temperature for 7 of 9 in our first test but only 1 of 11 in a second, where it gave 0.1 to 2 times the measured one, and it was far too high for a ferromagnetic iodide."}, "notes": ["These values belong to the calculated collinear order, which may well not be the real one, and another order would have others.", "The couplings are from the energies of collinear orders, with the relaxed crystal held. 24 runs were made, in cells of up to 48 atoms. The k-meshes have 16 to 40 points.", "The Curie–Weiss temperature is much rougher than an ordering temperature, and can have the wrong sign where couplings compete.", "A coupling's neighbours are the number of such pairs that an atom of its first site has, on average.", "With a U the couplings and magnons may still be too strong. Classical spins order too low, which can hide that in the temperature.", "An element's sites are numbered as they come in the structure.", "The remaining notes are on the crystal's structure and ground state.", "In our tests on five chlorides and bromides, the gap in r²SCAN with a U was up to 1.5 eV too narrow. We have tested no fluoride, whose gap may be several eV too narrow.", "r²SCAN+U can choose the wrong magnetic order, or give one to a crystal that really has none."], "caution": "Some of these results are doubtful; see the notes after them.", "values": {"curie_temperature_K": 31, "mean_field_temperature_K": 299, "curie_weiss_temperature_K": 258, "model_keeps_the_order": true, "magnon_bandwidth_meV": 242, "mean_spins_with_what_they_induce_μB": {"V1": 2.0, "V2": 1.0, "V3": 1.0, "V4": 1.0, "V5": 1.0}, "chief_couplings": [{"pair": "V2–V3", "distance_Å": 3.46, "neighbours": 1, "J_meV": 24.2}, {"pair": "V2–V3", "distance_Å": 3.75, "neighbours": 1, "J_meV": -2.5}, {"pair": "V1–V5", "distance_Å": 3.51, "neighbours": 1, "J_meV": 43.3}, {"pair": "V1–V5", "distance_Å": 3.69, "neighbours": 1, "J_meV": 2.3}, {"pair": "V1–V5", "distance_Å": 3.78, "neighbours": 1, "J_meV": 1.8}, {"pair": "V3–V5", "distance_Å": 3.51, "neighbours": 1, "J_meV": 29.3}, {"pair": "V3–V5", "distance_Å": 3.78, "neighbours": 1, "J_meV": 3.4}, {"pair": "V1–V4", "distance_Å": 3.52, "neighbours": 1, "J_meV": 49.4}, {"pair": "V1–V4", "distance_Å": 3.67, "neighbours": 1, "J_meV": 2.0}, {"pair": "V1–V4", "distance_Å": 3.77, "neighbours": 1, "J_meV": 2.7}, {"pair": "V1–V3", "distance_Å": 5.1, "neighbours": 1, "J_meV": 4.4}]}, "structure": {"cell": {"a": 5.136, "b": 5.128, "c": 13.11, "alpha": 90.09, "beta": 90.34, "gamma": 119.9}, "sites": [["V", "1a", 0, 0, 0], ["V", "1a", 0.0142, -0.0019, 0.4939], ["V", "1a", 0.3268, 0.7071, 0.3278], ["V", "1a", 0.3669, 0.6686, 0.8375], ["V", "1a", 0.628, 0.327, 0.1631], ["V", "1a", 0.7344, 0.3616, 0.6661], ["O", "1a", -0.0092, 0.5724, 0.7501], ["O", "1a", 0.0774, 0.7757, 0.4196], ["O", "1a", 0.3488, 0.2581, 0.0862], ["O", "1a", 0.411, -0.0044, 0.2524], ["O", "1a", 0.6521, 0.7494, 0.914], ["O", "1a", 0.9156, 0.2686, 0.5856], ["F", "1a", 0.0665, 0.3317, 0.9157], ["F", "1a", 0.2543, 0.9297, 0.9134], ["F", "1a", 0.2509, 0.3582, 0.4174], ["F", "1a", 0.3376, 0.106, 0.5858], ["F", "1a", 0.4108, 0.4056, 0.7472], ["F", "1a", 0.5805, -0.0019, 0.7422], ["F", "1a", 0.5965, 0.5976, 0.2565], ["F", "1a", 0.6553, 0.9356, 0.4223], ["F", "1a", 0.7469, 0.0758, 0.0867], ["F", "1a", 0.7469, 0.6807, 0.5886], ["F", "1a", 0.9349, 0.6725, 0.0865], ["F", "1a", 0.9933, 0.4112, 0.2503]], "relaxed_in": "r²SCAN+U (U = 1 eV on V)", "starting_structure": "a calculated one from the Materials Project"}, "ground_state": {"method": "r²SCAN+U", "program": "dft", "energy_above_hull_meV_per_atom": 26, "magnetic_order": "ferromagnetic", "kind_of_order_is_decided_in_this_method": false}, "notes_on_the_results": {"notes": ["They are fitted to E = −Σ J e·e over pairs of unit vectors, so a positive J favours parallel spins. There are 16 couplings, out to 5.4 Å, which take in those of longer bonds. Of the couplings, 5 are too small to tell from none, and taken as none. The fit has no separate term for 19 bonds within that reach. The fit misses the energies by 0.61 meV per spin, where those energies span 62 meV per spin. With only 8 of the couplings it misses by 1.7, so the others may be standing in for something else, and the results are rough.", "All of one atom's couplings add up to: V1 +106, V2 +21.7, V3 +58.8, V4 +54.2, V5 +80.2 meV.", "This order isn't quite stable in the model, but cooling it in UppASD finds nothing that is lower by a thousandth of its energy.", "In one direction its order has next to no stiffness, since its layers or chains are hardly coupled or since couplings cancel, and a lone layer or chain of such spins never quite orders. So the Monte Carlo's figure is only an estimate: the temperature at which the order spreads across the finite sample that was simulated, or across one of its layers. Whether and where the real crystal orders would depend on its anisotropy and on quantum fluctuations, which are left out.", "The magnons are from linear spin-wave theory without anisotropy, and some spins twist almost freely, at least in one direction, so no stiffness is given for the long waves.", "With the same couplings, quantum spins that all had one S would have mean-field and Curie–Weiss temperatures (S + 1)/S times as large as these classical ones. But the model's moments differ in size, and if the real spins do too, no such factor holds.", "The remaining notes are on the crystal's structure and ground state.", "The crystal lies 26 meV per atom above another structure of this formula, one from our own calculations in space group Cc.", "The magnetic order is undecided, since the lowest states are too close to rank with confidence."]}, "run_times": {"this_property": ["r²SCAN+U single point, 24 runs (spin-polarised): from 19 s (24 atoms, 40 k-points) to 88 s (48 atoms, 20 k-points) on 16 vCPUs (AMD EPYC), summing to 18 min.", "UppASD, classical Heisenberg Monte Carlo temperature scan with the model's ground state and spin waves (5 spins and 11 couplings per cell, supercells of some thousands of spins): 27 s on 16 vCPUs (Intel Xeon).", "Together these used 5.0 vCPU-hours."]}}